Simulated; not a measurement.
{"what": "the Cu 2p and O 1s XPS lines at a defect", "defect": "Cu in place of Ga", "passivant": "H", "place": "1.9 Å into the amorphous InGaZnO₄ from interface 1, amorphous InGaZnO₄ under amorphous Al₂O₃", "stack": "amorphous Al₂O₃ on amorphous InGaZnO₄", "model": "The clean cell has 270 atoms and is 11.0 × 11.0 Å in the plane. It repeats 14 Å of amorphous InGaZnO₄ and 11 Å of amorphous Al₂O₃, with no vacuum. The periodic stack has 14 Å of amorphous InGaZnO₄ and 11 Å of amorphous Al₂O₃, with two abrupt interfaces and no hydrogen. Both glasses were melted and quenched together, with walls to keep their cations from mixing, on the learned potential NEP89, and then annealed on the learned potential PET-MAD, while a restraint kept the layers from polarising along the normal. This one was chosen from 8 that r²SCAN relaxed, by their energies, gaps, built-in fields and odd coordinations. r²SCAN aged it by keeping whichever of 630 local disturbances lowered it, and relaxed its atoms and its period at a fixed area. The disorder of so small a cell leaves a built-in field of about 0.4 V/nm in the amorphous InGaZnO₄, in r²SCAN. It is one model of many possible local structures.", "method": "XPS binding energies by ΔSCF in VASP 6.6.1, with plane waves to 420 eV and PAW potentials, in the screened hybrid HSE06, the meta-GGA r²SCAN and the GGA PBEsol, each self-consistent. A binding energy is the total energy with one core electron taken from one atom, less the ground state's, with the atoms held. The valence electrons relax about the hole. The hole is spherical and has no spin, and the other core electrons are frozen, so there are no multiplets, spin–orbit splittings, satellites or widths. The structures were relaxed beforehand in our DFT code's HSE06. The runs have the one k-point (¼, ¼, ¼). The electron leaves the cell, and the hole's periodic images are removed by this study's own solution of Komsa and Pasquarello's model, with the layers' calculated optical permittivities. That leaves a lone hole at its nearest interface, with the thick layer on each side going on for ever, and with any layer of under 8.5 Å between them as it is. No layer has free carriers. The defect has the lowest form that a search found near its site, from starts that were built by rule or proposed by learned potentials. It's named as it was built, and its bonds show what it became. Only a few of the added and near atoms have a hole. Most near ones were picked for a bond to an added atom or for the largest change of their potential in our DFT code, so they aren't typical. Each charge has the spin that a search for lower electronic states found in our DFT code, and keeps it with the hole. Of the charges that stayed at the defect, those given are up to three that HSE06 has lowest as the Fermi level crosses the upper half of the gap of amorphous InGaZnO₄, with the one at its top, and the neutral one of a bare O vacancy. None under −4 was tried, and those over +4 only for some impurities and added protons. The defect's own images are removed by that model too, with static permittivities, and its cell is lined up with the clean stack at the far atoms. The PAW files are Al_GW, Cu, Ga_d, H, In_d, O and Zn. VASP's warning from BRMIX comes once, as a charged cell's run starts from neutral atoms' densities, and is harmless there. Where mixing didn't settle, a run went on by direct minimisation, and any error from FEXCP is that first try's.", "known_errors": "Against measurements, this study's HSE06 values (r²SCAN's at metals) were off on average by 0.32 eV (28.4%) in 55 shifts of atoms at interfaces or defects (with the right sign in 50 of the 51 of 0.3 eV or more), 0.33 eV (12.1%) in 16 shifts between layers (with the right sign in 16 of the 16 of 0.3 eV or more) and 0.42 eV (42% of a typical shift of 1 eV) in 38 lines counted from another element's or from a metal's Fermi level. Our marks are 25% with nine right signs in ten for each of the first two groups, and 0.5 eV for the third. By those, the first misses. Without GeO₂'s values, whose miss led us to change Ge's PAW file, the first group was 0.29 eV (26.6%) off, and the first misses. 49 more measured values have no calculated one. A measured peak's assignment to a bonding is itself often inferred, and some were measured on another shell, as Ga's and Ge's 3d. Of the shifts in the first two groups, O's 12 were 0.50 eV (32.1%) off. As a test of the frozen core, HSE06's shifts between gas molecules were set against all-electron ΔSCF in PySCF: Cu 2p wasn't tested; O 1s was, on average over 15 shifts, 0.02 eV (1%) off. In r²SCAN, a cell of twice the area moved six shifts in three clean stacks by up to 0.04 eV (4% of a shift of 1 eV), and a 4 × 4 mesh of k-points by up to 0.01. A shift between two layers includes this model's interface dipole. Its error can only be judged from the band offsets, which have the functional's own error too. In our DFT code's HSE06 its barrier for holes from amorphous InGaZnO₄ into amorphous Al₂O₃, as a mean over its interfaces, is 1.21 eV (127%) under one laboratory's measurement, and has the opposite sign, so which side's band edge is the higher is probably wrong here. Over this study's defects the size checks average 0.02, 0.03 and 0.07 eV at charges 0, ±1 and ±2 (about 9, 3 and 6% of the initial-state changes), though far-reaching forms have none. At ±3 and ±4, where few have one, the correction for the defect's images averages 0.4 eV (25%). No higher charge has one, so those are the least sure. ", "notes": ["With the defect in charge 0, 7 bonds beyond the defect's own atoms have formed or broken, so the changes include a rearrangement of the stack.", "An unpaired electron splits the lines of the atoms that it lies on, and the values are of the mean.", "No value is given where it wasn't run, as r²SCAN's hole had drawn electrons into an empty level. That is so in HSE06 for Cu271 in charge 0.", "No value is given where the hole pulls an empty level under the filled ones, and draws electrons into it, which sudden photoemission need not do. That is so in r²SCAN and PBEsol for Cu271 in charge 0.", "No value is given where the far atoms' levels don't move as a lone hole would move them, so that its images can't be removed. That is so in PBEsol for O268 in charge 0."], "conventions": "A shift is positive where the binding energy is higher, and counts from a layer's mean line in the clean stack: O 1s from that of the amorphous InGaZnO₄ and O 1s from that of the amorphous Al₂O₃. A mean line is that of the layer's regular inner atoms, with their mean initial state and the mean screening of up to three of them. A shift's initial-state part is that of the core's Kohn–Sham level in the ground state, and its final-state part is the rest, which comes from how the hole is screened. Where both layers have an element, each atom's shift counts from the layer in which it lies. No shift between the two layers is given, since this model's interface dipole is probably far from a real stack's. Each binding energy is calculated as a difference from the same line in a gas, and put on an absolute scale by the measured O 1s at 539.9 eV in H₂O (as given in Huang, J. Chem. Theory Comput., 20, 7990, 2024). A shift uses no measured value. The valence edge of amorphous InGaZnO₄ is its bulk's, at the layer's middle in the clean stack, in each functional's own bands, and a crystal's includes spin–orbit coupling. Its distance from this cell's last filled level is our DFT code's, with r²SCAN's for PBEsol. A measurement from the Fermi level is higher by that level's height over the edge. An IAO charge is an atom's charge in our DFT code's intrinsic atomic orbitals, in HSE06, without the hole. Atoms keep their numbers in the clean stack. A depth counts from the plane that divides two layers, which an interface's own atoms can lie on either side of. Interface 1 is amorphous InGaZnO₄ under amorphous Al₂O₃. Interface 2 is amorphous InGaZnO₄ over amorphous Al₂O₃. Added atoms follow the last. A change is an atom's binding energy with the defect, less its own in the clean stack. Places in Å count from the defect's centre, with z across the layers. In the model of the images the defect is three Gaussian charges of either sign, at that centre and 4 Å above and below it, which add up to its own and are fitted to the far atoms' levels.", "mean_lines_of_the_clean_stack": [{"line": "O 1s", "layer": "amorphous InGaZnO₄", "inner_atoms": 45, "of_which_a_hole_counts_in_the_mean": 3, "shift_eV": "the zero", "O 1s binding energy from the valence edge of amorphous InGaZnO₄, eV": {"HSE06": 527.74, "r²SCAN": 528.57, "PBEsol": 528.93}, "standard_deviation_of_their_initial_state_shifts_in_PBEsol_eV": 0.34, "slope_of_the_layer's_initial_state_shifts_along_z_in_PBEsol_eV_per_nm": -0.08, "part of the line that is screening by the other layers, in the continuum model, eV": 0.02}, {"line": "O 1s", "layer": "amorphous Al₂O₃", "inner_atoms": 40, "of_which_a_hole_counts_in_the_mean": 3, "shift_eV": "the zero", "standard_deviation_of_their_initial_state_shifts_in_PBEsol_eV": 0.42, "slope_of_the_layer's_initial_state_shifts_along_z_in_PBEsol_eV_per_nm": 0.22, "part of the line that is screening by the other layers, in the continuum model, eV": -0.05}], "the_same_atoms_in_the_clean_stack": [{"atom": "O246", "place": "1.7 Å into the amorphous InGaZnO₄ from interface 1", "bonds_angstrom": {"Ga18": 1.814, "Zn47": 1.883, "In40": 2.163}, "bond_angles_degrees": [92, 125, 131], "iao_charge": -0.97, "O 1s shift, eV": {"HSE06": -0.69, "r²SCAN": -0.64, "PBEsol": -0.56}, "parts_of_PBEsol's_shift_eV": {"initial_state": -0.89, "final_state": 0.33}}, {"atom": "O268", "place": "0.7 Å into the amorphous InGaZnO₄ from interface 1", "bonds_angstrom": {"Ga3": 1.816, "Al180": 1.858, "Ga12": 2.02}, "bond_angles_degrees": [96, 97, 135], "iao_charge": -0.85, "O 1s shift, eV": {"HSE06": -0.33, "r²SCAN": -0.3, "PBEsol": -0.29}, "parts_of_PBEsol's_shift_eV": {"initial_state": -0.91, "final_state": 0.62}}], "with_the_defect": [{"charge": "0", "net_spin_moment_mu_B": 1, "hirshfeld_spins_in_dft's_HSE06": {"Cu271": 0.72}, "place": "1.5 Å into the amorphous InGaZnO₄ from interface 1", "new_bonds_angstrom": {"Ga10–O74": 1.97, "Ga18–O129": 2.1, "O103–Cu271": 2.02, "O138–Cu271": 1.93, "Al147–O259": 1.83, "O246–H272": 0.98, "O266–Cu271": 1.91, "O268–Cu271": 1.9}, "broken_bonds_angstrom": {"Ga10–O129": 2.54, "Ga12–O259": 2.98, "In40–O246": 2.53, "Al147–O233": 2.47}, "atoms_with_a_hole": [{"atom": "Cu271", "which": "added", "place": "2.1 Å into the amorphous InGaZnO₄ from interface 1", "bonds_angstrom": {"O268": 1.905, "O266": 1.91, "O138": 1.929, "O103": 2.017}, "iao_charge": 1.3}, {"atom": "O246", "which": "bonded to the added H", "place": "1.7 Å into the amorphous InGaZnO₄ from interface 1", "bonds_angstrom": {"H272": 0.98, "Zn47": 1.964, "Ga18": 1.989}, "bond_angles_degrees": [108, 109, 129], "iao_charge": -0.86, "O 1s shift, eV": {"HSE06": 1.37, "r²SCAN": 1.4, "PBEsol": 1.28}, "parts_of_PBEsol's_shift_eV": {"initial_state": 0.38, "final_state": 0.9}, "change_eV": {"HSE06": 2.06, "r²SCAN": 2.04, "PBEsol": 1.84}, "parts_of_PBEsol's_change_eV": {"initial_state": 1.27, "final_state": 0.57}}, {"atom": "O268", "which": "bonded to the added Cu", "place": "0.7 Å into the amorphous InGaZnO₄ from interface 1", "bonds_angstrom": {"Ga12": 1.826, "Al180": 1.84, "Cu271": 1.905}, "bond_angles_degrees": [108, 123, 126], "iao_charge": -0.94, "O 1s shift, eV": {"HSE06": 0.05, "r²SCAN": 0.0}, "change_eV": {"HSE06": 0.38, "r²SCAN": 0.3}}], "near_atoms_angstrom": {"Zn47": [1.1, -0.53, 0.68], "O246": [-0.43, -1.47, -0.11], "O103": [-0.33, 0.86, -1.77], "H272": [-0.91, -1.94, 0.61], "Cu271": [0.91, 1.94, -0.61], "O266": [2.1, 0.46, -0.75], "In40": [-2.27, -0.1, -1.17], "O105": [-2.53, 0.28, 0.9], "Ga6": [1.24, -0.04, -2.4], "O268": [-0.15, 2.6, 0.84], "Ga18": [-0.51, -2.55, -1.78], "O240": [-0.27, -1.85, 3.17], "Al149": [-3.28, -1.25, 1.43], "O204": [-2.2, -2.7, 1.6], "O130": [-3.5, -1.6, -0.35], "O138": [2.44, 3.11, -0.59], "O253": [-1.38, -3.96, -1.0], "O74": [-0.09, 4.48, -1.17], "Ga8": [-2.46, -4.06, 0.43]}, "PBEsol's initial-state changes of the near atoms' lines, with no hole, eV": {"Zn47 2p": 0.41, "O246 1s": 1.27, "O103 1s": 0.21, "O266 1s": 0.41, "In40 3d": 0.16, "O105 1s": 0.4, "Ga6 2p": -0.05, "O268 1s": 0.43, "Ga18 2p": 0.16, "O240 1s": 0.16, "Al149 2p": 0.32, "O204 1s": 0.57, "O130 1s": 0.17, "O138 1s": 0.08, "O253 1s": -0.25, "O74 1s": 0.09, "Ga8 2p": 0.27}}], "agreement_of_the_functionals_on_the_changes": {"margin": 0.1, "all methods": {"on_each_atom's_sign": {"agree": 2, "disagree": 0}, "on_each_pair's_order": {"agree": 1, "disagree": 0}}, "r²SCAN against HSE06": {"on_each_atom's_sign": {"agree": 2, "disagree": 0}, "on_each_pair's_order": {"agree": 1, "disagree": 0}, "mean_difference": -0.05, "mean_absolute_difference_as_percent_of_the_mean_size": 4.1, "mean_absolute_difference_in_changes_between_atoms_as_percent_of_their_mean_size": 3.6}}, "median minutes for one hole on 32 CPUs, with each functional starting from the last one's orbitals": {"PBEsol": 7.9, "r²SCAN": 6.3, "HSE06": 59.2}, "run_times": ["single points of the ground state in VASP, in PBEsol, then r²SCAN, then HSE06, 2 runs (270 to 271 atoms): 6,063 to 11,428 s each on 32 vCPUs (AMD EPYC).", "single points with a core hole in VASP, in PBEsol, then r²SCAN, then HSE06, 10 runs (270 to 271 atoms): 3,906 to 11,070 s each on 32 vCPUs (AMD EPYC, Intel Xeon).", "single points with a core hole in VASP, in PBEsol, then r²SCAN (271 atoms): 5,458 s on 32 vCPUs (AMD EPYC)."]}